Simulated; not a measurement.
{"formula": "Tl2SeO4", "space_group": "Pnma", "property": "refractive index and optical absorption", "method": {"name": "r²SCAN by independent particles, moved to HSE06's gap, without excitons, local fields, phonons or spin–orbit coupling", "program": "dft", "known_error": "In our tests on 54 crystals with direct gaps over 1.2 eV, it missed the refractive index measured below the gap by 3% on average, while Abbe numbers were about a quarter too high, and absorption near the edge was often only half the measured."}, "notes": ["If p, d or f levels of Tl form a band edge, spin–orbit coupling mixes them, which can brighten a weak or forbidden transition, though not one that parity forbids, and can shrink the spread between polarisations.", "The onsets share the error of HSE06's gap. In our tests on 56 compounds of Tl, Pb or Bi, HSE06 without spin–orbit coupling missed the measured gap by 0.5 eV on average, and was usually too wide.", "Coordinates of k are in the reciprocal axes of the conventional cell.", "The remaining notes are on the crystal's structure and ground state.", "The gap in r²SCAN is typically 20 to 30% too narrow, by our tests.", "With spin–orbit coupling a gap in r²SCAN is usually too narrow, so it needn't be nearer the real one than the gap without."], "caution": "Some of these results are doubtful; see the notes after them.", "structure": {"cell": {"a": 8.008, "b": 5.873, "c": 11.26}, "sites": [["Tl", "4c", 0.0156, 0.25, 0.2226], ["Tl", "4c", 0.3251, 0.25, 0.9184], ["Se", "4c", 0.2932, 0.25, 0.5712], ["O", "4c", 0.2541, 0.25, 0.4265], ["O", "4c", 0.4951, 0.25, 0.5986], ["O", "8d", 0.2074, 0.0176, 0.6275]], "relaxed_in": "r²SCAN", "starting_structure": "a calculated one from the Materials Project"}, "values": {"refractive_index_at_long_wavelengths": 1.97, "electronic_permittivity": 3.89, "refractive_index_at_589_nm": 2.03, "refractive_index_at_589_nm_by_polarisation": {"along a": 2.04, "along b": 2.03, "along c": 2.01}, "birefringence_at_long_wavelengths": 0.025, "birefringence_at_589_nm": 0.028, "abbe_number": 25, "onset_of_direct_absorption_at_1_per_μm_eV": 4.61, "onset_above_band_gap_eV": 0.05, "onset_of_direct_absorption_at_10_per_μm_eV": 4.86, "direct_absorption_at_589_nm_per_μm": 0, "efficiency_of_an_ideal_solar_cell_0.5_μm_thick_by_direct_absorption_percent": 0.0}, "measured": ["Measured: refractive index 1.959 (orthorhombic, at 589 nm, middle principal value).", "Measured: refractive index 1.964 (at 589 nm, greatest principal value).", "Measured: refractive index 1.9592 (at 589 nm, middle principal value)."], "ground_state": {"method": "r²SCAN", "program": "dft", "energy_above_hull_meV_per_atom": 0, "magnetic_order": "none"}, "notes_on_the_results": {"notes": ["Every transition is moved up by 0.78 eV, which makes the least direct gap 4.60 eV, as in HSE06. The band gap in HSE06 is 4.56 eV, and without phonons nothing is absorbed between the two.", "The transition across r²SCAN's least direct gap, at a point near k = (0.36, 0, 0), is weak: its Kane energy 2|p|²/m is 0.83 eV, as a mean over polarisations (2.5 along a, 0.00 along b and 0.00 along c). The first transition at that point whose mean Kane energy is 1 eV or more lies 0.15 eV higher.", "Some polarisation reaches 1 per μm at 4.60 eV, and at 4.78 eV all of them do, a spread of 0.18 eV. By axis, it is first reached at 4.60 eV along a, 4.78 eV along b and 4.66 eV along c.", "Up to 12 eV, the mean ε₂, smoothed by 0.1 eV, has peaks of 3.7 at 5.2 eV, 6.6 at 6.9 eV, 4.2 at 9.0 eV and 4.0 at 10.3 eV.", "Spin–orbit coupling, which is left out, narrows the least direct gap by 0.16 eV, and may move the onsets by as much.", "The remaining notes are on the crystal's structure and ground state.", "The ground state's band edges weren't searched for again with spin–orbit coupling, so its gap with that may be too wide."]}, "run_times": {"this_property": ["HSE06 single point with band energies (28 atoms, 18 k-points, bands at 8 k-points): 37 s on 16 vCPUs (AMD EPYC).", "r²SCAN single point with independent-particle optics (28 atoms, 36 k-points, 18-point k-mesh for the optics, 235 bands, k·p interpolation between the k-points): 69 s on 4 vCPUs (AMD EPYC).", "r²SCAN single point with independent-particle optics (28 atoms, 36 k-points, 1 k-point for the optics, 55 empty bands): 29 s on 4 vCPUs (AMD EPYC).", "Together these used 16 vCPU-minutes."]}}